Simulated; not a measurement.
{"series": "Al on In in InGaZnO₄", "what_changes": "the dopant's concentration, and with it the shape of its ordered array", "about": "These values are gathered from the members' own records, and the series may have further members that aren't given here. A pair of members is compared in the methods that have both. The methods disagree on it if two put it in opposite orders, each by more than any stated margin, and it's otherwise too close to tell if one is within that margin. Signs are counted likewise. A percentage is null where the mean size is within the margin. Agreement between methods doesn't show that they're right.", "quantities": [{"quantity": "free electrons for each dopant, with holes negative", "methods_and_checks": ["Plane-wave PAW calculations in VASP 6.6.1 (our patched build) of ordered supercells with the undoped lattice, on r²SCAN's structures (with rVV10 in a layered host), with no spin–orbit coupling. Our own script unfolds their bands onto the host's."], "members": [{"member": "4% of the In sites (4.9×10²⁰ cm⁻³)", "r²SCAN": 0.0, "TASK": 0.0, "LAK": 0.0}, {"member": "6.25% of the In sites (7.7×10²⁰ cm⁻³)", "r²SCAN": 0.0, "TASK": 0.0, "LAK": 0.0}, {"member": "11.1% of the In sites (1.4×10²¹ cm⁻³)", "HSE06": 0.0, "r²SCAN": 0.0, "TASK": 0.0, "LAK": 0.0}, {"member": "25% of the In sites (3.1×10²¹ cm⁻³)", "HSE06": 0.0, "r²SCAN": 0.0, "TASK": 0.0, "LAK": 0.0}], "agreement": {"margin": 0.15, "all methods": {"on_each_member's_sign": {"agree": 0, "disagree": 0, "too_close_to_tell": 4}, "on_each_pair's_order": {"agree": 0, "disagree": 0, "too_close_to_tell": 6}}, "TASK against r²SCAN": {"on_each_member's_sign": {"agree": 0, "disagree": 0, "too_close_to_tell": 4}, "on_each_pair's_order": {"agree": 0, "disagree": 0, "too_close_to_tell": 6}, "mean_difference": 0.0, "mean_absolute_difference_as_percent_of_the_mean_size": null, "mean_absolute_difference_in_changes_between_members_as_percent_of_their_mean_size": null}, "LAK against r²SCAN": {"on_each_member's_sign": {"agree": 0, "disagree": 0, "too_close_to_tell": 4}, "on_each_pair's_order": {"agree": 0, "disagree": 0, "too_close_to_tell": 6}, "mean_difference": 0.0, "mean_absolute_difference_as_percent_of_the_mean_size": null, "mean_absolute_difference_in_changes_between_members_as_percent_of_their_mean_size": null}, "HSE06 against r²SCAN": {"on_each_member's_sign": {"agree": 0, "disagree": 0, "too_close_to_tell": 2}, "on_each_pair's_order": {"agree": 0, "disagree": 0, "too_close_to_tell": 1}, "mean_difference": 0.0, "mean_absolute_difference_as_percent_of_the_mean_size": null, "mean_absolute_difference_in_changes_between_members_as_percent_of_their_mean_size": null}}}, {"quantity": "the gap between the cell's own filled and empty bands, at the undoped lattice, in eV", "methods_and_checks": ["Plane-wave PAW calculations in VASP 6.6.1 (our patched build) of ordered supercells with the undoped lattice, on r²SCAN's structures (with rVV10 in a layered host), with no spin–orbit coupling. Our own script unfolds their bands onto the host's. It's over the k-points that were run, and counts the dopant's own bands. It's negative where they overlap, and isn't given where the carriers are clearly free or a band is partly filled. "], "members": [{"member": "4% of the In sites (4.9×10²⁰ cm⁻³)", "r²SCAN": 1.752, "TASK": 2.674, "LAK": 1.98}, {"member": "6.25% of the In sites (7.7×10²⁰ cm⁻³)", "r²SCAN": 1.75, "TASK": 2.674, "LAK": 1.979}, {"member": "11.1% of the In sites (1.4×10²¹ cm⁻³)", "HSE06": 2.989, "r²SCAN": 1.756, "TASK": 2.684, "LAK": 1.981}, {"member": "25% of the In sites (3.1×10²¹ cm⁻³)", "HSE06": 3.007, "r²SCAN": 1.787, "TASK": 2.722, "LAK": 2.005}], "agreement": {"margin": 0.01, "all methods": {"on_each_member's_sign": {"agree": 4, "disagree": 0}, "on_each_pair's_order": {"agree": 3, "disagree": 0, "too_close_to_tell": 3}}, "TASK against r²SCAN": {"on_each_member's_sign": {"agree": 4, "disagree": 0}, "on_each_pair's_order": {"agree": 3, "disagree": 0, "too_close_to_tell": 3}, "mean_difference": 0.927, "mean_absolute_difference_as_percent_of_the_mean_size": 52.6, "mean_absolute_difference_in_changes_between_members_as_percent_of_their_mean_size": 37.4}, "LAK against r²SCAN": {"on_each_member's_sign": {"agree": 4, "disagree": 0}, "on_each_pair's_order": {"agree": 3, "disagree": 0, "too_close_to_tell": 3}, "mean_difference": 0.225, "mean_absolute_difference_as_percent_of_the_mean_size": 12.8, "mean_absolute_difference_in_changes_between_members_as_percent_of_their_mean_size": 31.3}, "HSE06 against r²SCAN": {"on_each_member's_sign": {"agree": 2, "disagree": 0}, "on_each_pair's_order": {"agree": 1, "disagree": 0}, "mean_difference": 1.23, "mean_absolute_difference_as_percent_of_the_mean_size": 69.2, "mean_absolute_difference_in_changes_between_members_as_percent_of_their_mean_size": 41.9}}}, {"quantity": "the change in the gap between the host's band edges, at the undoped lattice, in eV", "methods_and_checks": ["Plane-wave PAW calculations in VASP 6.6.1 (our patched build) of ordered supercells with the undoped lattice, on r²SCAN's structures (with rVV10 in a layered host), with no spin–orbit coupling. Our own script unfolds their bands onto the host's. None of these functionals has the carriers' dynamical screening, which narrows a real doped crystal's gap, and only the hybrid has part of their exchange. The gap's narrowing by carriers missed our check: for Si in β-Ga₂O₃ and Zn in GaAs, HSE06 gave only about 12% of that inferred from measurements, and the meta-GGAs about 5%. For 11 isovalent dopants in tetrahedral hosts and In₂O₃, HSE06's change of gap, with the lattice free, always had the measured sign, and a median error of 0.02 eV, or 18% (15 to 34% in the meta-GGAs). It missed our check on the differences between one host's dopants. The array's shape matters. For 147 dopants in two shapes of cell, scaled to one concentration, r²SCAN's change of gap differed by a median of 0.012 eV (28% of it), and for one in ten by over 0.04 eV, or more than its own size. The edges are the host's own, at 0.33 of the way from Γ to Z and at Γ, and each is the mean of any states that the dopant splits, at one k-point of the cell. Its own states, a split-off one or another valley may lie further into the gap."], "members": [{"member": "4% of the In sites (4.9×10²⁰ cm⁻³)", "r²SCAN": 0.004, "TASK": 0.006, "LAK": 0.002}, {"member": "6.25% of the In sites (7.7×10²⁰ cm⁻³)", "r²SCAN": 0.005, "TASK": 0.002, "LAK": 0.001}, {"member": "11.1% of the In sites (1.4×10²¹ cm⁻³)", "HSE06": -0.005, "r²SCAN": 0.009, "TASK": 0.014, "LAK": 0.002}, {"member": "25% of the In sites (3.1×10²¹ cm⁻³)", "HSE06": 0.014, "r²SCAN": 0.04, "TASK": 0.054, "LAK": 0.025}], "agreement": {"margin": 0.01, "all methods": {"on_each_member's_sign": {"agree": 1, "disagree": 0, "too_close_to_tell": 3}, "on_each_pair's_order": {"agree": 3, "disagree": 0, "too_close_to_tell": 3}}, "TASK against r²SCAN": {"on_each_member's_sign": {"agree": 1, "disagree": 0, "too_close_to_tell": 3}, "on_each_pair's_order": {"agree": 3, "disagree": 0, "too_close_to_tell": 3}, "mean_difference": 0.0045, "mean_absolute_difference_as_percent_of_the_mean_size": 41.4, "mean_absolute_difference_in_changes_between_members_as_percent_of_their_mean_size": 48.2}, "LAK against r²SCAN": {"on_each_member's_sign": {"agree": 1, "disagree": 0, "too_close_to_tell": 3}, "on_each_pair's_order": {"agree": 3, "disagree": 0, "too_close_to_tell": 3}, "mean_difference": -0.007, "mean_absolute_difference_as_percent_of_the_mean_size": 48.3, "mean_absolute_difference_in_changes_between_members_as_percent_of_their_mean_size": 37.5}, "HSE06 against r²SCAN": {"on_each_member's_sign": {"agree": 1, "disagree": 0, "too_close_to_tell": 1}, "on_each_pair's_order": {"agree": 1, "disagree": 0}, "mean_difference": -0.02, "mean_absolute_difference_as_percent_of_the_mean_size": 81.6, "mean_absolute_difference_in_changes_between_members_as_percent_of_their_mean_size": 38.7}}}, {"quantity": "the change in the gap once the lattice is free, in eV", "methods_and_checks": ["Plane-wave PAW calculations in VASP 6.6.1 (our patched build) of ordered supercells with the undoped lattice, on r²SCAN's structures (with rVV10 in a layered host), with no spin–orbit coupling. Our own script unfolds their bands onto the host's. None of these functionals has the carriers' dynamical screening, which narrows a real doped crystal's gap, and only the hybrid has part of their exchange. The gap's narrowing by carriers missed our check: for Si in β-Ga₂O₃ and Zn in GaAs, HSE06 gave only about 12% of that inferred from measurements, and the meta-GGAs about 5%. For 11 isovalent dopants in tetrahedral hosts and In₂O₃, HSE06's change of gap, with the lattice free, always had the measured sign, and a median error of 0.02 eV, or 18% (15 to 34% in the meta-GGAs). It missed our check on the differences between one host's dopants. The array's shape matters. For 147 dopants in two shapes of cell, scaled to one concentration, r²SCAN's change of gap differed by a median of 0.012 eV (28% of it), and for one in ten by over 0.04 eV, or more than its own size. The edges are the host's own, at 0.33 of the way from Γ to Z and at Γ, and each is the mean of any states that the dopant splits, at one k-point of the cell. Its own states, a split-off one or another valley may lie further into the gap. To that is added the undoped host's change of gap, in r²SCAN, under the strain that would free the doped cell."], "members": [{"member": "4% of the In sites (4.9×10²⁰ cm⁻³)", "r²SCAN": 0.022, "TASK": 0.024, "LAK": 0.02}, {"member": "6.25% of the In sites (7.7×10²⁰ cm⁻³)", "r²SCAN": 0.033, "TASK": 0.03, "LAK": 0.028}, {"member": "11.1% of the In sites (1.4×10²¹ cm⁻³)", "HSE06": 0.044, "r²SCAN": 0.058, "TASK": 0.062, "LAK": 0.051}, {"member": "25% of the In sites (3.1×10²¹ cm⁻³)", "HSE06": 0.121, "r²SCAN": 0.147, "TASK": 0.161, "LAK": 0.132}], "agreement": {"margin": 0.01, "all methods": {"on_each_member's_sign": {"agree": 4, "disagree": 0}, "on_each_pair's_order": {"agree": 5, "disagree": 0, "too_close_to_tell": 1}}, "TASK against r²SCAN": {"on_each_member's_sign": {"agree": 4, "disagree": 0}, "on_each_pair's_order": {"agree": 5, "disagree": 0, "too_close_to_tell": 1}, "mean_difference": 0.00425, "mean_absolute_difference_as_percent_of_the_mean_size": 8.8, "mean_absolute_difference_in_changes_between_members_as_percent_of_their_mean_size": 13.3}, "LAK against r²SCAN": {"on_each_member's_sign": {"agree": 4, "disagree": 0}, "on_each_pair's_order": {"agree": 5, "disagree": 0, "too_close_to_tell": 1}, "mean_difference": -0.00725, "mean_absolute_difference_as_percent_of_the_mean_size": 11.2, "mean_absolute_difference_in_changes_between_members_as_percent_of_their_mean_size": 10.2}, "HSE06 against r²SCAN": {"on_each_member's_sign": {"agree": 2, "disagree": 0}, "on_each_pair's_order": {"agree": 1, "disagree": 0}, "mean_difference": -0.02, "mean_absolute_difference_as_percent_of_the_mean_size": 19.5, "mean_absolute_difference_in_changes_between_members_as_percent_of_their_mean_size": 13.5}}}, {"quantity": "the lattice's mean linear strain over the dopants' density, in Å³", "methods_and_checks": ["r²SCAN in VASP 6.6.1 (our patched build): the stress of an ordered supercell, relaxed at the undoped lattice, over the host's stiffness. Against measured lattices, for 17 dopants in Si, Ge, diamond, GaAs, GaSb and two oxides, the median error in the strain over the dopants' density was 0.25 Å³, or 9%, with every sign right, which passed our check. In those oxides, Nb's in SrTiO₃ was 1% too large, and Sn's in In₂O₃ 37% too small. It has no layered host."], "members": [{"member": "4% of the In sites (4.9×10²⁰ cm⁻³)", "r²SCAN": -3.75}, {"member": "6.25% of the In sites (7.7×10²⁰ cm⁻³)", "r²SCAN": -3.74}, {"member": "11.1% of the In sites (1.4×10²¹ cm⁻³)", "r²SCAN": -3.68}, {"member": "25% of the In sites (3.1×10²¹ cm⁻³)", "r²SCAN": -3.55}]}]}